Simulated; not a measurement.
{"formula": "TiAgIn", "space_group": "Cmcm", "property": "relaxed structure and formation energy", "method": {"name": "r²SCAN", "program": "dft", "known_error": "On alloys and other crystals with few anions or none in our tests, it missed measured formation enthalpies by 0.05 eV per atom and volumes by 1.5% on average. Its competing phases and elements may have used any of our builds. Put on one zero, their energies agreed within 0.13 meV per atom in nine of ten, but about one magnetic run in fifty ended in another state."}, "notes": ["A learned potential took the relaxation's first steps, and DFT finished it. No distortion of lower symmetry was looked for, except any that an order of spins or orbitals brings, so the crystal may be unstable against one.", "The hull is built from a list of measured and predicted phases of these elements, in the same method. Most of those were relaxed by a learned potential and then loosely by DFT, which in a few left the potential's cell as it was.", "In our tests the cohesive energies of 22 transition metals missed by 0.4 eV per atom on average, and a compound carries its elements' errors in proportion.", "The states at the Fermi level are averaged over about 0.1 eV.", "The formation energy is relative to ω-Ti (lower in r²SCAN than its usual form), fcc Ag and tetragonal In.", "Our list of phases has no other structure of this formula, so none was compared."], "caution": "Some of these results are doubtful; see the notes after them.", "values": {"formation_energy_eV_per_atom": -0.111, "energy_above_hull_meV_per_atom": 64, "cohesive_energy_eV_per_atom": 3.43, "band_gap_eV": 0.0, "states_at_fermi_level_per_eV_per_atom": 0.35, "unenhanced_sommerfeld_coefficient_mJ_per_K2_per_mol_of_atoms": 0.83, "density_g_per_cm3": 8.11, "volume_Å3_per_atom": 18.47, "magnetic_order": "antiferromagnetic", "kind_of_order_is_decided_in_this_method": true, "net_moment_μB_per_formula_unit": 0.0, "dimensions_of_bonding": 3, "is_polar": false, "nearest_neighbours_Å": {"Ag–In": 2.87, "Ti–Ti": 2.92}, "neighbours": {"Ti": "2 Ti at 2.92 Å, 4 Ag (2 at 2.94 and 2 at 2.97 Å) and 6 In (2 at 3.01 and 4 at 3.02 Å) [cuboctahedron]", "Ag": "4 In (2 at 2.87 and 2 at 2.89 Å), 4 Ti (2 at 2.94 and 2 at 2.97 Å) and 4 Ag at 3.01 Å [cuboctahedron]", "In": "4 Ag (2 at 2.87 and 2 at 2.89 Å), 6 Ti (2 at 3.01 and 4 at 3.02 Å) and 2 In at 3.07 Å [cuboctahedron]"}, "lowest_mixture_of_other_formulas": [{"formula": "TiIn", "space_group": "P4/mmm", "share_of_atoms": 0.667, "formation_energy_eV_per_atom": -0.263, "structure_is_from": "the Materials Project"}, {"formula": "Ag", "share_of_atoms": 0.333}], "energy_above_that_mixture_meV_per_atom": 64}, "structure": {"cell": {"a": 4.292, "b": 12.21, "c": 4.23}, "sites": [["Ti", "4c", 0, 0.0822, 0.25], ["Ag", "4c", 0, 0.7504, 0.25], ["In", "4c", 0, 0.4089, 0.25]], "relaxed_in": "r²SCAN", "before_relaxation": {"source": "a calculated one from the Alexandria database", "space_group": "Cmcm", "cell": {"a": 4.299, "b": 12.385, "c": 4.221}, "sites": [["Ti", "4c", 0, 0.0831, 0.25], ["Ag", "4c", 0, 0.7493, 0.25], ["In", "4c", 0, 0.4107, 0.25]]}}, "notes_on_the_results": {"notes": ["Only some starts reach its moments, and DFT often gives such a metal moments that the real one lacks, so this one's may not be real.", "In its magnetic order, a distortion strains the crystal by up to 0.5%, which is averaged out in the structure that is given."]}, "run_times": {"relaxation_and_ground_state": ["The learned potential PET-MAD, first guess at the structure, which DFT may not use (6 atoms): 11 s on 4 vCPUs (Intel Xeon).", "r²SCAN single point, 11 runs: from 9 s (6 atoms, 336 k-points, light settings) to 72 s (12 atoms, 144 k-points, spin-polarised, light settings) on 4 vCPUs (Intel Xeon), summing to 5.2 min.", "r²SCAN single point, 8 runs (spin-polarised): from 7 s to 31 s (both of those: 12 atoms, 144 k-points, light settings) on 16 vCPUs, summing to 2.6 min.", "r²SCAN relaxation, 2 runs (6 atoms, 324 k-points): 28 s (5 steps) and 31 s (6 steps) on 4 vCPUs (Intel Xeon).", "r²SCAN relaxation, 5 runs (spin-polarised): from 6 s (6 atoms, 324 k-points, 2 steps) to 28 s (12 atoms, 180 k-points, 7 steps) on 16 vCPUs, summing to 82 s.", "r²SCAN single point with band energies (12 atoms, 384 k-points, bands at 277 k-points, spin-polarised): 30 s on 16 vCPUs (AMD EPYC).", "Together these used 97 vCPU-minutes."]}}